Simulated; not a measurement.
{"formula": "NiS", "space_group": "R3m", "property": "phonon-limited electrical resistivity", "method": {"name": "An attempt at harmonic phonons and their coupling to the electrons by linear response in r²SCAN, without spin–orbit coupling, and then at the Boltzmann equation, whose result our own script scales to the converged plasma energy", "program": "dft", "known_error": "In our tests it gave 0.35 to 1.6 times the measured resistivities of 37 compounds, and typically 0.85 times."}, "notes": ["The remaining notes are on the crystal's structure and ground state.", "A real form can lie above another if it is made at high pressure or temperature. DFT can also misrank two forms, as r²SCAN puts rutile above anatase, and hcp Co above bcc.", "Without a U, r²SCAN can turn an insulating sulfide or selenide with moments into a metal, as r²SCAN did GaV₄S₈ in our tests, though most such metals had no gap in HSE06 either."], "caution": "Some of these results are doubtful; see the notes after them.", "structure": {"cell": {"a": 9.562, "c": 3.153}, "sites": [["Ni", "9b", 0.0874, 0.9126, 0], ["S", "9b", 0.2213, 0.7787, 0.1419]], "relaxed_in": "r²SCAN", "starting_structure": "a measured one from the Crystallography Open Database"}, "values": {"resistivity_300K_microohm_cm": null}, "ground_state": {"method": "r²SCAN", "program": "dft", "energy_above_hull_meV_per_atom": 32, "magnetic_order": "antiferromagnetic"}, "notes_on_the_results": {"notes": ["No value is given. The ground state has moments, which a run in PBEsol didn't keep, and this calculation is of the crystal without them.", "The run's numbers follow all the same. They may be far off.", "The DFT code relaxed the crystal again in r²SCAN, where its volume is 1.9% smaller. Linear response gave its harmonic phonons and their coupling to the electrons, on a mesh that stands for a supercell 12 Å wide. The electrons' smearing of 0.4 eV, with which the phonons were calculated, can hide a weak charge-density wave. For the sums over the Fermi surface, the phonons and their coupling were interpolated onto a much denser mesh.", "By the Boltzmann equation, phonons give a perfect crystal 24.8 μΩ cm at 300 K, as the inverse of its mean conductivity. It is 76.3 in the plane of a and b, and 10.6 along c.", "Carriers, in r²SCAN: a plasma energy of 3.70 eV, 0.46 states per eV per atom at the Fermi level, and a root mean square speed of 0.39 × 10⁶ m/s. The plasma energy is a root mean square over directions. It is 1.95 in the plane of a and b, and 5.78 along c.", "Scattering: λ = 0.27, and λ_tr = 0.32 with each collision counted by how much it turns the current. Half of λ_tr comes from phonons under 24.7 meV. The lifetime, by Drude's formula, is 14.4 fs.", "In μΩ cm, the resistivity is 1207 λ_tr over the square of the plasma energy in eV, times 0.91 for how fully 300 K excites the phonons, and times 0.95 for the rest: the current favours the states that scatter least, and the bands change within kT of the Fermi level. With only the temperature and the phonons' excitation changed, as in Ziman's formula, it rises by 0.391% per K at 300 K, and falls to 2.67 μΩ cm at 77 K, where that formula errs high. Half of the resistivity at 77 K comes from phonons under 18.1 meV.", "The mean free path, weighted by the current, is 6.34 nm. A square wire 8 nm wide along c, the best of three directions at right angles, would have 15.3 μΩ cm, if its walls scatter every electron diffusely. Wires in other directions may differ: in our two tests on cubic metals, they gave up to 7% more in NiAl, and about twice as much in ReO₃.", "By Drude's formula, the resistivity is scaled from the plasma energy on the Fermi surface's mesh to the converged one. The mean free path isn't scaled, and its change with the mesh isn't given. With an eighth of the points on the mesh for the Fermi surface, the resistivity comes out 2% lower, and changes by up to 2% along single directions, and the wire's differs by 2%. The full mesh's density of states is within 3% of the converged one. The phonons' own mesh wasn't refined.", "The remaining notes are on the crystal's structure and ground state.", "The crystal lies 32 meV per atom above another structure of this formula, a measured one (COD 9009240) in space group P6_3/mmc.", "DFT often gives a metal weak moments that the real one lacks, so this one's may not be real."]}, "run_times": {"this_property": ["r²SCAN single point, 2 runs (6 atoms): 5 s (112 k-points) and 13 s (1,280 k-points) on 4 vCPUs (AMD EPYC).", "r²SCAN relaxation (6 atoms, 540 k-points, 6 steps): 13 s on 4 vCPUs (AMD EPYC).", "r²SCAN DFPT electron–phonon coupling with its ground state, Boltzmann resistivity and Eliashberg equations (6 atoms, 432 k-points, 16-point q-mesh, 5,488-point fine k- and q-mesh): 15 min on 60 vCPUs (Intel Xeon).", "Together these used 15 vCPU-hours."]}}